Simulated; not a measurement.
{"step": "Ti(NH3)(Cp)* → Ti(NH2)(Cp)* + H*", "abbreviations": {"Cp": "cyclopentadienyl, C5H5"}, "face": "TiN(100)", "about": "Part of a network of reactions for the thermal atomic layer deposition of TiN on itself. The slab was cut from the crystal at rev-vdW-DF2's lattice (a = 4.230 Å), and is 6.4 Å thick, with its lowest 50% of atoms held and N and Ti outermost. In rev-vdW-DF2 it had the lowest surface energy of 6 endings with the film's own formula, of 6 low-index faces that aren't polar, each in its smallest cell. In rev-vdW-DF2's tests of this slab with Cl, CO and an adatom, a finer k-mesh than the energies' moved an energy of adsorption by up to 0.03 eV (1.4%), a wider cell (where the site was the same) by 0.010 eV (0.5%), and more held layers by 0.12 eV (6.2%), where the percentages are of those energies' mean size. Its low work function can bring the program's warning of density in the vacuum, but 7.5 Å more vacuum moved the energies of NH₃, NH₂ and Br by under 0.001 eV (0.1% of their binding). Vibrations are taken on a rigid slab, so by the reduced mass the stretch of a bond to one of its N, other than H's, can be a quarter or more too low.", "method": "Plane-wave PAW DFT in our DFT code. rev-vdW-DF2 made the structures and vibrations, from starts that learned potentials proposed, and r²SCAN+rVV10, optB88-vdW and RPBE are single points on those structures. optB88-vdW is close kin to rev-vdW-DF2, so their agreement shows little, and RPBE has no dispersion, so it binds large fragments too weakly. A star marks what is adsorbed. Each fragment is alone in its cell on a clean face, where a film that grows is crowded and rough. Energies are electronic, with no zero-point energy unless they say so. The slab is Ti48N48, with its lowest 48 atoms held, in a cell of 1.07 nm² by 25 Å, with a dipole correction. Its k-mesh is 2×2 shifted for structures and 3×3 for energies, which are extrapolated from a Gaussian smearing of 0.2 eV. Each energy had a search for lower electronic states. rev-vdW-DF2's also tested for a magnet, and the other methods have spin only where it found one. Wavenumbers are with the slab held still, so by the reduced mass the stretch of a bond to one of its atoms is too low, by up to about half where that atom is much the lighter. Reactants and products are each at their lowest found, and apart, from runs that aren't among those timed here. Atoms count as bonded within 1.22 times the sum of their covalent radii plus 0.1 Å, and hollows of different stacking aren't told apart.", "search": "The learned potential PET-MAD began 18 scans and 40 guesses with the bonds half made, and refined the lowest, which it also tried at 24 other places. Another learned potential climbed from 32 copies of the lowest tops. DFT tried 2 of the lowest paths, and a lower one may exist. Moves between sites and conformers are taken to be faster than the step. One calculator jumped between all these structures, which is the likely cause of any warning on its trajectory's energy.", "known_errors": ["Against 15 barriers of small molecules on Ru, Rh, Ir and NiAl, derived from measurements (three are those of functionals that match molecular beams, one of them RPBE), the mean absolute error was 0.41 eV (46% of the mean size) in rev-vdW-DF2, 0.50 (55%) in r²SCAN+rVV10, 0.35 (39%) in optB88-vdW and 0.16 (18%) in RPBE. On average rev-vdW-DF2 put the 7 from the gas 0.56 eV (77%) too low, the 5 splittings on the surface 0.29 eV (31%) too low and the 3 recombinations 0.28 eV (22%) too high. In rev-vdW-DF2, 29 differences between them of over 0.2 eV (0.87 on average) were 58% off, and 86% had the right sign. So rev-vdW-DF2 missed our pass mark (0.2 eV and 25%, with differences under 50% off and 85% right in sign). RPBE met it. Trends between faces are barely tested. No measured case had a halogen, a precursor or a large ligand, or was on Mo or a silicide.", "In all 26 whole reactions that were checked against tabulated enthalpies (of metal halides, carbonyls and RuO₄), all four methods put the way from the gaseous precursor to the film too far uphill, by a mean 1.6 to 1.9 eV a molecule (47% to 57% of the mean size). Their spread doesn't show this error, and how it's shared among the steps is unknown.", "A random 162 steps were searched again on PET-MAD alone, about three times as hard and from another seed. In rev-vdW-DF2 its top was over 0.1 eV lower (about 14% of a typical barrier) in 24, and that much higher in 11. Only 10 of the lower ones were converged saddles that lead to the products, and those were at most 0.5 eV lower.", "As a test of the program alone, VASP made r²SCAN+rVV10 single points on the same structures for 1099 steps of smaller fragments without spin. Its barriers differed from our DFT code's by a mean 0.004 eV (0.6% of their mean size), and by at most 0.03."], "outcome": "The top is a saddle that was converged on DFT's forces, with a negative curvature along its mode. DFT relaxations from its two sides gave the structures before and after it. Those could stop at 0.05 eV/Å, so either may be a shelf and no true minimum.", "top_above_the_reactants_eV": {"rev-vdW-DF2": 0.37, "r²SCAN+rVV10": 0.36, "optB88-vdW": 0.4, "RPBE": 0.45, "range": "0.09 eV, 23% of their mean size (0.04 eV without RPBE)"}, "reaction_energy_eV": {"rev-vdW-DF2": -0.7, "r²SCAN+rVV10": -0.96, "optB88-vdW": -0.83, "RPBE": -0.74, "range": "0.26 eV, 32% of their mean size (0.26 eV without RPBE)", "signs": "agree"}, "rates": {"about": "By transition-state theory, at kT/h over the highest in free energy of the top and the two sides, with no tunnelling, diffusion or count of equivalent paths. Where two fragments meet, a constant is per site, and is to be multiplied by both coverages. The adsorbate's atoms vibrate harmonically on a rigid slab, with imaginary modes and those under 50 cm⁻¹ raised to that, which understates the entropy of what is loosely bound.", "°C": [200, 300, 400], "forward": {"rev-vdW-DF2_zero_point_change_to_the_top_eV": -0.13, "rev-vdW-DF2_prefactor_over_the_top_at_300_°C_per_s": "1.2e+12", "log10_rate_constant_per_s": {"rev-vdW-DF2": [9.6, 10.0, 10.3], "r²SCAN+rVV10": [9.6, 10.0, 10.3], "optB88-vdW": [9.2, 9.7, 10.1], "RPBE": [8.7, 9.3, 9.7], "range": [0.9, 0.7, 0.6], "range_without_RPBE": [0.4, 0.3, 0.2]}}, "backward": {"rev-vdW-DF2_zero_point_change_to_the_top_eV": 0.03, "rev-vdW-DF2_prefactor_over_the_top_at_300_°C_per_s": "5.0e+12", "log10_rate_constant_per_s": {"rev-vdW-DF2": [1.0, 3.1, 4.5], "r²SCAN+rVV10": [-1.7, 0.8, 2.5], "optB88-vdW": [-0.7, 1.7, 3.3], "RPBE": [-0.2, 2.0, 3.6], "range": [2.7, 2.3, 2.0], "range_without_RPBE": [2.7, 2.3, 2.0]}}}, "in_rev-vdW-DF2": {"apart": {"Ti(NH3)(Cp)*": "Ti to 1 N and 4 Ti", "Ti(NH2)(Cp)*": "Ti to 1 N and 4 Ti; N to 1 Ti", "H*": "H to 1 Ti"}, "along_the_path": {"before": {"eV_against_the_top_on_the_structures_mesh": -0.37, "parting_N12–H15_Å": 1.04, "bonded": "Ti to 1 N and 4 Ti"}, "top": {"eV_against_the_top_on_the_structures_mesh": 0.0, "parting_N12–H15_Å": 1.35, "bonded": "Ti to 1 N and 4 Ti; N to 1 Ti; H to 1 Ti"}, "after": {"eV_against_the_top_on_the_structures_mesh": -0.61, "parting_N12–H15_Å": 2.3, "bonded": "Ti to 1 N and 4 Ti; N to 1 Ti; H to 1 N"}}, "at_the_top": {"bonds_to_the_slab_Å": {"Ti1–N(s)": [1.95], "Ti1–Ti(s)": [2.77, 2.98, 2.98, 3.12], "N12–Ti(s)": [2.27], "H15–Ti(s)": [1.95]}, "own_bonds_Å": {"Ti1–C2": 2.34, "Ti1–C4": 2.4, "C2–C4": 1.42, "Ti1–C6": 2.4, "C4–C6": 1.42, "Ti1–C8": 2.34, "C6–C8": 1.42, "Ti1–C10": 2.31, "C2–C10": 1.44, "C8–C10": 1.44, "Ti1–N12": 2.21, "N12–H15": 1.35}, "bader_charge_e": 0.4, "bader_charges_e": {"Ti1": 1.23, "C2": -0.16, "C4": -0.14, "C6": -0.14, "C8": -0.16, "C10": -0.26, "N12": -1.23}, "work_function_eV": {"clean": 3.17, "with_it": 2.94}, "d_band_centre_of_the_bonded_atoms_when_clean_eV": 0.79, "largest_move_of_a_slab_atom_Å": 0.11, "wavenumbers_cm-1": "1380i 48 81 83 114 138 146 214 289 328 381 405 412 490 586 591 662 738 739 752 784 805 820 862 883 976 980 1030 1046 1097 1228 1301 1326 1353 1401 1408 1454 1554 3010 3111 3125 3149 3152 3302 3392", "structure_Å": "Ti1 0.00 0.00 1.91; C2 -0.84 -1.75 3.21; H3 -1.80 -2.23 3.02; C4 -0.59 -0.70 4.13; H5 -1.35 -0.16 4.70; C6 0.80 -0.42 4.13; H7 1.30 0.36 4.70; C8 1.44 -1.30 3.22; H9 2.50 -1.38 3.03; C10 0.42 -2.14 2.65; H11 0.60 -3.07 2.10; N12 -0.43 2.16 2.11; H13 -1.29 2.19 2.68; H14 0.35 2.52 2.69; H15 -0.63 3.18 1.26; Ti(s) -0.37 1.84 -0.14; Ti(s) 2.21 0.19 -0.09; Ti(s) -2.11 -0.67 -0.09; Ti(s) 0.46 -2.35 -0.09; N(s) 0.04 -0.23 -0.02"}}, "run_times": ["a search for a fragment's poses with the learned potential PET-MAD (111 atoms): 805 s on 16 vCPUs (AMD EPYC).", "a search for a step's saddles with the learned potential PET-MAD (111 atoms): 753 s on 16 vCPUs (Intel Xeon).", "rev-vdW-DF2 search for a saddle and its ends in our DFT code, with the learned potential PET-MAD choosing the steps (111 atoms): 1,096 s on 16 vCPUs (AMD EPYC).", "rev-vdW-DF2 relaxation of a slab in our DFT code (96 atoms): 72 s on 16 vCPUs (Intel Xeon).", "rev-vdW-DF2 single point on a slab in our DFT code, with a search for lower electronic states, 3 runs (96 to 111 atoms): 53 to 789 s each on 16 vCPUs (AMD EPYC, Intel Xeon).", "r²SCAN+rVV10 single point on a slab in our DFT code, with a search for lower electronic states, 2 runs (96 to 111 atoms): 141 to 170 s each on 16 vCPUs (AMD EPYC).", "optB88-vdW single point on a slab in our DFT code, with a search for lower electronic states, 2 runs (96 to 111 atoms): 53 to 175 s each on 16 vCPUs (AMD EPYC, Intel Xeon).", "RPBE single point on a slab in our DFT code, with a search for lower electronic states, 2 runs (96 to 111 atoms): 76 to 125 s each on 16 vCPUs (Intel Xeon).", "searches for saddles and their ends with a learned potential, and not DFT (111 atoms): 20 s on one shared H100.", "rev-vdW-DF2 force constants of an adsorbate by finite differences in our DFT code, 3 runs (111 atoms): 536 to 1,561 s each on 16 vCPUs (AMD EPYC, Intel Xeon)."]}